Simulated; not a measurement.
{"formula": "RbPaI6", "space_group": "C2/m", "property": "refractive index and optical absorption", "method": {"name": "r²SCAN+rVV10 by independent particles, moved to HSE06's gap, without excitons, local fields, phonons or spin–orbit coupling", "program": "dft", "known_error": "In our tests on 54 crystals with direct gaps over 1.2 eV, it missed the refractive index measured below the gap by 3% on average, while Abbe numbers were about a quarter too high, and absorption near the edge was often only half the measured."}, "notes": ["If p, d or f levels of Pa and I form a band edge, spin–orbit coupling mixes them, which can brighten a weak or forbidden transition, though not one that parity forbids. r²SCAN+rVV10 misplaces the f levels of Pa, so the transitions from or to them are unreliable.", "The onsets share the error of HSE06's gap. In our three tests on gaps that end in an empty f level, HSE06 without spin–orbit coupling lay 0 to 1.1 eV above the measured optical gap.", "The remaining notes are on the crystal's structure and ground state.", "Few compounds of Pa have been made, so a missing competing phase is likelier than usual.", "Where empty 5f levels set the gap, that in r²SCAN+rVV10 can be far narrower than a hybrid functional's, and we haven't tested it against measurement.", "With spin–orbit coupling a gap in r²SCAN+rVV10 is usually too narrow, so it needn't be nearer the real one than the gap without."], "caution": "Some of these results are doubtful; see the notes after them.", "structure": {"cell": {"a": 9.03, "b": 11.819, "c": 7.258, "beta": 104.05}, "sites": [["Rb", "2a", 0, 0, 0], ["Pa", "2d", 0, 0.5, 0.5], ["I", "4i", 0.2174, 0, 0.6299], ["I", "8j", 0.1258, 0.3246, 0.781]], "relaxed_in": "r²SCAN+rVV10", "starting_structure": "a calculated one from the Alexandria database"}, "values": {"refractive_index_at_long_wavelengths": 2.07, "electronic_permittivity": 4.3, "refractive_index_at_589_nm": 2.25, "refractive_index_at_589_nm_by_polarisation": {"at 16° from c": 2.23, "along b": 2.25, "at 30° from a": 2.26}, "birefringence_at_long_wavelengths": 0.019, "birefringence_at_589_nm": 0.027, "abbe_number": null, "onset_of_direct_absorption_at_1_per_μm_eV": 2.52, "onset_above_band_gap_eV": 0.17, "onset_of_direct_absorption_at_10_per_μm_eV": 2.94, "direct_absorption_at_589_nm_per_μm": 0, "efficiency_of_an_ideal_solar_cell_0.5_μm_thick_by_direct_absorption_percent": 11.2}, "ground_state": {"method": "r²SCAN+rVV10", "program": "dft", "energy_above_hull_meV_per_atom": 0, "magnetic_order": "none"}, "notes_on_the_results": {"notes": ["Every transition is moved up by 0.97 eV, which makes the least direct gap 2.35 eV, as in HSE06. That is also its band gap.", "The transition across r²SCAN+rVV10's least direct gap, at Γ, is forbidden or nearly so: its Kane energy 2|p|²/m is under 0.01 eV. The first transition at that point whose mean Kane energy is 1 eV or more lies 2.97 eV higher.", "The polarisations' onsets lie close together: their spread, from where one reaches 1 per μm to where all do, is 0.06 eV.", "Up to 9 eV, the mean ε₂, smoothed by 0.1 eV, has peaks of 3.8 at 3.2 eV, 5.2 at 5.4 eV and 5.3 at 8.4 eV.", "The mean index rises by 0.2743 from 656 to 486 nm, for an Abbe number of 4.5, which doesn't count, since the crystal absorbs at or near those wavelengths.", "Sunlight (AM1.5G) offers 8.2 mA/cm² above the band gap of 2.35 eV, of which a film 500 nm thick on a mirror, with no reflection at its front, absorbs 6.0. With only the radiative loss of a perfect absorber with that gap, a film's efficiency would be 11.2%.", "Spin–orbit coupling, which is left out, narrows the least direct gap by 0.20 eV, and may move the onsets by as much.", "The remaining notes are on the crystal's structure and ground state.", "The crystal's strongest bonds, judged by their lengths, formed layers before its relaxation, and now form a three-dimensional network."]}, "run_times": {"this_property": ["HSE06 single point with band energies (8 atoms, 48 k-points, bands at 3 k-points): 3.8 min on 16 vCPUs (Intel Xeon).", "r²SCAN+rVV10 single point with independent-particle optics (8 atoms, 48 k-points, 136 bands, k·p interpolation between the k-points): 2.1 min on 4 vCPUs (Intel Xeon).", "r²SCAN+rVV10 single point with independent-particle optics (8 atoms, 48 k-points, 1 k-point for the optics, 28 empty bands): 69 s on 4 vCPUs (Intel Xeon).", "Together these used 74 vCPU-minutes."]}}